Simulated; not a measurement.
{"formula": "Ba2AcMoO6", "space_group": "P2_1/c", "property": "effective masses", "method": {"name": "r²SCAN+U without spin–orbit coupling or phonons, as the bare bands' conductivity masses, averaged over each edge's carriers at 300 K", "program": "The DFT code and BoltzTraP2 26.3.1"}, "notes": ["A carrier's mass is the harmonic mean over directions.", "The distance to the next band is the least at one k-point, among the states within 0.1 eV of the edge.", "A density-of-states mass is that of one band with both spins which would hold as many carriers.", "Spin–orbit coupling on its heavy atoms can change the masses markedly.", "The moments are held in their order, which a real crystal may have lost at 300 K. Another order, even of nearly the same energy, can halve or double a heavy mass.", "These masses can depend strongly on the U, and with the same U two codes differed by a quarter in one of our tests. Real carriers in such a crystal may hop as small polarons, which are left out.", "Coordinates of k are in the reciprocal axes of the conventional cell.", "The remaining notes are on the crystal's structure and ground state.", "The gap in r²SCAN+U may be too narrow, but a U on Mo or W can also open a gap in a crystal that is really a metal.", "r²SCAN+U can choose the wrong magnetic order, or give one to a crystal that really has none.", "A U can give moments to a compound with one d electron that really has none, as it does the metal SrVO₃, and VO₂, whose ions really pair."], "caution": "Some of these results are doubtful; see the notes after them.", "values": {"electron_mass_mₑ": 1.0, "electron_masses_by_direction_mₑ": {"along b": 0.7, "at 4° from a": 0.82, "at 4° from the normal to the ab plane": 3.3}, "electron_density_of_states_mass_mₑ": 0.74, "effective_density_of_conduction_states_at_300_K_per_cm3": 1.6e+19, "conduction_bottom_at": "Γ", "distance_to_the_next_conduction_band_of_its_spin_eV": 0.09, "distance_to_the_conduction_bottom_of_the_other_spin_eV": 0.52, "hole_mass_mₑ": 4.5, "hole_masses_by_direction_mₑ": {"along b": 3.1, "normal to the ab plane": 3.3, "along a": 19}, "hole_density_of_states_mass_mₑ": 4.3, "effective_density_of_valence_states_at_300_K_per_cm3": 2.2e+20, "valence_top_at": "zone-boundary point k = (0.5, 0, 0)", "distance_to_the_next_valence_band_of_its_spin_eV": 0.0, "distance_to_the_valence_top_of_the_other_spin_eV": 1.65}, "structure": {"cell": {"a": 6.176, "b": 6.129, "c": 10.652, "beta": 124.67}, "sites": [["Ba", "4e", 0.257, 0.0251, 0.7537], ["Ac", "2a", 0, 0, 0], ["Mo", "2d", 0.5, 0, 0.5], ["O", "4e", 0.2028, 0.0152, 0.2753], ["O", "4e", 0.2883, 0.6857, 0.0354], ["O", "4e", 0.3498, 0.2364, 0.0396]], "relaxed_in": "r²SCAN+U (U = 2.7 eV on Mo)", "starting_structure": "a calculated one from the Alexandria database"}, "ground_state": {"method": "r²SCAN+U", "program": "dft", "energy_above_hull_meV_per_atom": 51, "magnetic_order": "ferromagnetic", "kind_of_order_is_decided_in_this_method": false}, "notes_on_the_results": {"notes": ["The remaining notes are on the crystal's structure and ground state.", "Started from a learned potential's guess instead, DFT relaxes the crystal into another form, with space group C2/m and 16.58 Å³ per atom, which is 3 meV per atom lower.", "The magnetic order is undecided, since the lowest states are too close to rank with confidence.", "The gap depends on the order: in r²SCAN+U and on the same k-points, another state, with opposed spins and no net moment, has a gap that is 0.22 eV wider."], "on_the_method": {"known_error": "We have no test on magnets or on bands as narrow as its holes', whose masses depend strongly on the functional and the U, and whose real carriers often hop as small polarons."}}, "run_times": {"this_property": ["r²SCAN+U single point with band energies, 5 runs (20 atoms, 144 k-points, spin-polarised): from 85 s (bands at 287 k-points) to 4.3 min (bands at 320 k-points) on 16 vCPUs, summing to 13 min.", "BoltzTraP2, band interpolation and Boltzmann transport (20 atoms, 4 bands, 555 irreducible k-points): 3 s on 4 vCPUs (Intel Xeon).", "Together these used 3.6 vCPU-hours."]}}